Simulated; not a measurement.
{"formula": "NaAuSe2", "space_group": "P2_1/c", "property": "band gap", "method": {"name": "HSE06, without phonons or spin–orbit coupling, but for the values that name the coupling", "program": "dft", "known_error": "In our tests on 150 semiconductors to which it gave 1 to 4 eV, HSE06 missed the measured gap by 0.3 eV on average, and was up to about 1 eV too narrow in ionic ones."}, "notes": ["HSE06's band edges were sought on its k-mesh, at points where the ground state's bands lie at or near their edges, and where its own levels pointed to a narrower gap. So a place that symmetry doesn't fix is usually taken from those bands, and is only rough.", "The change that spin–orbit coupling makes to the gap is from HSE06 made self-consistent with it.", "In our tests on 16 gaps under 4 eV, HSE06 with the coupling was 0.2 eV narrower than measured on average, and it can be 1 eV narrower in an ionic crystal.", "Coordinates of k are in the reciprocal axes of the conventional cell."], "caution": "The crystal's structure or ground state is in some doubt; see the notes after the results.", "values": {"band_gap_eV": 1.62, "gap_type": "indirect", "valence_top_at": "Γ", "conduction_bottom_at": "near k = (0.11, 0.04, −0.5)", "least_direct_gap_eV": 1.73, "least_direct_gap_at": "near k = (0.13, 0, −0.48)", "band_gap_with_spin_orbit_eV": 1.57, "least_direct_gap_with_spin_orbit_eV": 1.72}, "structure": {"cell": {"a": 7.006, "b": 8.467, "c": 6.78, "beta": 104.84}, "sites": [["Na", "4e", 0.23, 0.1317, 0.012], ["Au", "4e", 0.2831, 0.6311, 0.9937], ["Se", "4e", 0.0855, 0.6695, 0.253], ["Se", "4e", 0.4811, 0.0765, 0.7138]], "relaxed_in": "r²SCAN", "starting_structure": "a measured one from the Crystallography Open Database"}, "ground_state": {"method": "r²SCAN", "program": "dft", "energy_above_hull_meV_per_atom": 0, "band_gap_eV": 1.13, "band_gap_with_spin_orbit_eV": 1.11, "magnetic_order": "none"}, "notes_on_the_results": {"notes": ["The remaining notes are on the crystal's structure and ground state.", "Learned potentials relaxed some other structures of this formula and put them higher, and DFT didn't calculate them, so one may still be lower."]}, "run_times": {"this_property": ["HSE06 single point with band energies (16 atoms, 40 k-points, bands at 8 k-points): 47 s on 32 vCPUs (AMD EPYC).", "HSE06 single point with band energies (16 atoms, 12 k-points, bands at 2 k-points): 24 s on 16 vCPUs (AMD EPYC).", "HSE06+SOC single point with band energies (16 atoms, 12 k-points, bands at 2 k-points): 2.2 min on 32 vCPUs (AMD EPYC).", "Together these used 1.7 vCPU-hours."]}}